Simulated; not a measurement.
{"formula": "SbO2F", "space_group": "Cc", "property": "point defect", "of": {"defect": "S on F's site"}, "method": {"name": "HSE06 supercell at one k-point, with the atoms held where r²SCAN left them after a search in PBEsol, and corrected for its size", "program": "VASP 6.6.1, with our DFT code for the band gap and the permittivities, and pydefect 0.10.1 for the correction"}, "notes": ["Charges from +3 to −1 were calculated, in a supercell of 64 atoms whose images lie 10.1 Å apart. There, at one mean-value k-point, away from Γ, VASP relaxed 16 defect structures with PBEsol, and then, with r²SCAN, the best at each charge that the defect held. A relaxation stops, often at its first step in the second functional, once it is predicted to gain under 4 meV more in the first or 8 meV in the second, and that gain is counted. One that runs out of steps may have up to 50 meV left. The size correction (after Kumagai and Oba) uses a static permittivity of 8.8 to 14.1 by axis.", "The remaining notes are on the crystal's structure and ground state.", "The gap in r²SCAN is typically 20 to 30% too narrow, by our tests."], "caution": "Some of these results are doubtful; see the notes after them.", "values": {"host_band_gap_eV": 3.23, "stable_charges": [3, 1, 0, -1], "further_charges_may_be_stable": true, "transition_levels": [{"charges": "+3/+1", "above_valence_band_eV": 1.5, "below_conduction_band_eV": 1.74}, {"charges": "+1/0", "above_valence_band_eV": 2.72, "below_conduction_band_eV": 0.51}, {"charges": "0/-1", "above_valence_band_eV": 2.75, "below_conduction_band_eV": 0.49}]}, "structure": {"cell": {"a": 8.618, "b": 5.17, "c": 5.468, "beta": 124.58}, "sites": [["Sb", "4a", 0, 0.2185, 0], ["O", "4a", 0.0665, 0.0781, 0.7489], ["O", "4a", 0.2403, 0.3804, 0.2622], ["F", "4a", 0.4315, 0.0559, 0.7495]], "relaxed_in": "r²SCAN", "starting_structure": "a calculated one from the Materials Project"}, "ground_state": {"method": "r²SCAN", "program": "our DFT code", "energy_above_hull_meV_per_atom": 24, "magnetic_order": "none"}, "notes_on_the_results": {"notes": ["VASP then ran HSE06 on five of the defect's structures and on the perfect cell, with the atoms held. Those are the states that were stable in r²SCAN or might become so, and the hybrid hasn't tested any other charge. The valence-band top is the perfect cell's highest level, moved by r²SCAN's step from its k-point to the true top, and the gap of 3.2 eV is HSE06's by our DFT code. These values leave out spin–orbit coupling, which hardly changes the ground state's gap.", "As the Fermi level rises through the gap, the defect's charge goes from +3 to +1, then 0, then −1. (+3/+1) lies 1.50 eV above the valence-band top and 1.74 eV below the conduction-band bottom. It takes more than one electron at once (negative U), and there the charge +2 lies 0.46 eV higher. (+1/0) lies 2.72 eV above the valence-band top and 0.51 eV below the conduction-band bottom. (0/−1) lies 2.75 eV above the valence-band top and 0.49 eV below the conduction-band bottom.", "Counting from the valence-band top, the study from r²SCAN's energies, in the same gap, has (+3/+1) at 1.55 eV; (+1/0) at 2.66 eV; (0/−1) at 2.94 eV.", "At a charge of −1, it has 2 Sb at 2.34 Å, 2 O at 2.70 to 2.81 Å and 1 F at 2.83 Å, where F had 2 Sb at 2.09 to 2.12 Å, 1 O at 2.77 Å and 1 F at 2.79 Å, and lies 0.6 Å off the site. At a charge of 0, with one unpaired electron and 67% of the atoms' spin on one S, it has 2 Sb at 2.43 Å, 5 O at 2.63 to 2.86 Å and 1 F at 2.78 Å, where F had 2 Sb at 2.09 to 2.12 Å, 1 O at 2.77 Å and 1 F at 2.79 Å, and lies 0.6 Å off the site. At a charge of +1, it has 1 O at 1.72 Å, where F had 2 Sb at 2.09 to 2.12 Å (of which 2 Sb are now 2.50 to 2.56 Å away), and lies 0.8 Å off the site. At a charge of +3, it has 2 O at 1.64 Å, where F had 2 Sb at 2.09 to 2.12 Å (of which 2 Sb are now 2.82 to 3.37 Å away), and lies 1.6 Å off the site.", "At a charge of +2, HSE06 leaves a force of 1.1 eV/Å, net of any in the perfect cell, on an atom of a localised state that misses being stable by 0.46 eV, so that state might gain up to some tenths of an eV by relaxing.", "No charge more positive than +3 was calculated, though it may reach one, so a level may be missing. Only the nearest neighbours are listed, so longer bonds may be left out.", "The charge 0 is stable by only 0.01 eV, which is within this method's error, so it may not be stable at all. HSE06 often makes so wide a gap too narrow, by a few tenths of an eV or, in the widest, by over 2 eV, so levels may lie further from one edge or both than is given, and one just inside the true gap may be missed.", "The remaining notes are on the crystal's structure and ground state.", "The crystal lies 24 meV per atom above another structure of this formula, one from our own calculations in space group P2_1/c, whose strongest bonds, judged by their lengths, form layers."], "on_the_method": {"known_error": "Only two deep acceptors' levels were checked, which were 0.06 and 0.13 eV deeper than measured."}}, "run_times": {"this_property": ["Our DFT code, r²SCAN single point (8 atoms, 100 k-points): 8 s on 4 vCPUs (Intel Xeon 6975P-C).", "Our DFT code, HSE06 single point with band energies (8 atoms, 100 k-points, bands at 2 k-points): 24 s on 16 vCPUs (Intel Xeon).", "Our DFT code, r²SCAN single point with band energies (8 atoms, 196 k-points, bands at 4 k-points): 11 s on 4 vCPUs (Intel Xeon).", "Our DFT code, r²SCAN DFPT Γ-point phonons, permittivity and Born charges with their ground state (8 atoms, 144 k-points, further k-points of its own for the field's response): 36 s on 16 vCPUs (Intel Xeon).", "pydefect, finite-size charge corrections, 21 runs: 2 to 3 s each on 4 vCPUs (AMD EPYC), summing to 50 s.", "Its runs, timed or not, include those on the perfect crystal, and the semilocal search for the defect's structures."]}}